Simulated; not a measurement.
{"formula": "SnSiO3", "space_group": "R-3", "property": "Seebeck coefficient against doping and temperature", "of": {"carriers": "holes"}, "method": {"name": "Boltzmann equation at a constant relaxation time, on HSE06's bands with spin–orbit coupling, as our own script fitted them to its levels and r²SCAN's", "program": "The DFT code and BoltzTraP2 26.3.1", "known_error": "In our only tests with gaps over 1 eV in r²SCAN, on three oxides and TiCoSb, whose gaps reach 2.2 eV, it fell short of all 14 measured coefficients, typically by a third."}, "notes": ["BoltzTraP2 interpolated the bands from 333 k-points that symmetry leaves distinct, and misses further points near the edges by about 1 meV.", "Each mass is that of one parabolic band with as many holes and the same conductivity or Seebeck coefficient.", "The values without an axis are for grains of all orientations side by side.", "While one sign of carrier conducts, the coefficient depends on how the relaxation time changes with energy, and not on its length. The second set of values has scattering in proportion to the density of states, which in doped crystals missed measurements by more, nearly always falling short, and sometimes had the wrong sign.", "The highest power factor is sought among the dopings of 10¹⁷ to 10²¹ per cm³ that give the coefficient the carriers' own sign, and leave the Fermi level within 0.5 eV of the gap.", "Doping only moves the Fermi level in the static crystal's bands, which is crude at 10²¹ per cm³. Phonon drag and polarons are left out, and whether the crystal can be so doped or so heated isn't calculated.", "The remaining notes are on the crystal's structure and ground state.", "The gap in r²SCAN+rVV10 is typically 20 to 30% too narrow, by our tests."], "caution": "Some of these results are doubtful; see the notes after them.", "structure": {"cell": {"a": 4.69, "c": 20.961}, "sites": [["Sn", "6c", 0, 0, 0.1043], ["Si", "6c", 0, 0, 0.3333], ["O", "18f", 0.0003, 0.3714, 0.0466]], "relaxed_in": "r²SCAN+rVV10", "starting_structure": "a calculated one from the Open Quantum Materials Database"}, "values": {"net_doping_per_cm3": [1e+18, 1e+19, 1e+20, 1e+21], "seebeck_coefficient_microvolt_per_K": {"300 K": [384, 195, 60, null], "600 K": [475, 280, 112, null], "900 K": [530, 333, 154, null]}, "seebeck_coefficient_with_scattering_by_density_of_states_microvolt_per_K": {"300 K": [333, 152, 35, null], "600 K": [423, 230, 72, null], "900 K": [475, 279, 104, null]}, "seebeck_coefficient_by_axis_microvolt_per_K": {"a": {"300 K": [384, 196, 60, null], "600 K": [476, 281, 113, null], "900 K": [531, 334, 155, null]}, "c": {"300 K": [383, 194, 59, null], "600 K": [474, 279, 110, null], "900 K": [528, 332, 152, null]}}, "conductivity_over_relaxation_time_1e18_per_ohm_m_s": {"300 K": [0.065, 0.64, 6.0, null], "600 K": [0.062, 0.62, 5.8, null], "900 K": [0.059, 0.59, 5.6, null]}, "conductivity_over_relaxation_time_by_axis_1e18_per_ohm_m_s": {"a": {"300 K": [0.059, 0.58, 5.4, null], "600 K": [0.056, 0.56, 5.3, null], "900 K": [0.054, 0.54, 5.1, null]}, "c": {"300 K": [0.078, 0.77, 7.0, null], "600 K": [0.074, 0.73, 6.8, null], "900 K": [0.07, 0.69, 6.5, null]}}, "fermi_level_below_the_valence_band_top_eV": {"300 K": [-0.05, 0.02, 0.17, null], "600 K": [-0.16, -0.03, 0.16, null], "900 K": [-0.28, -0.1, 0.13, null]}, "conductivity_mass_in_electron_masses": {"300 K": [0.43, 0.44, 0.47, null], "600 K": [0.45, 0.46, 0.49, null], "900 K": [0.48, 0.48, 0.5, null]}, "seebeck_mass_in_electron_masses": {"300 K": [0.43, 0.43, 0.44, null], "600 K": [0.43, 0.43, 0.44, null], "900 K": [0.44, 0.44, 0.45, null]}, "highest_power_factor_over_relaxation_time_1e10_W_per_m_K2_s": {"300 K": 2.7, "600 K": 7.4, "900 K": 13}, "doping_at_that_power_factor_per_cm3": {"300 K": 3e+19, "600 K": 7e+19, "900 K": 1e+20}, "seebeck_coefficient_at_that_power_factor_microvolt_per_K": {"300 K": 130, "600 K": 135, "900 K": 136}, "gap_of_these_bands_eV": 2.34}, "ground_state": {"method": "r²SCAN+rVV10", "program": "dft", "energy_above_hull_meV_per_atom": 50, "magnetic_order": "none"}, "notes_on_the_results": {"notes": ["The bands are r²SCAN's, corrected by a fit to HSE06's own levels at 45 k-points. Near the edges the fit misses a point that is left out of it by about 1 meV, on average.", "The bands have a gap of 2.34 eV, against a gap of 1.86 eV in r²SCAN with spin–orbit coupling.", "Within 0.3 eV of their top, the valence bands have maxima at Γ (one valley).", "A null Seebeck coefficient at one doping is where the Fermi level would lie over 0.5 eV beyond the gap, which wasn't calculated.", "The remaining notes are on the crystal's structure and ground state.", "Another structure of this formula, one from the Materials Project in space group P2/c, lies 12 meV per atom below the crystal."]}, "run_times": {"this_property": ["r²SCAN single point, 2 runs (10 atoms): 7 s (81 k-points) and 10 s (320 k-points) on 4 vCPUs (AMD EPYC).", "r²SCAN single point with band energies, 3 runs (10 atoms, 81 k-points): from 8 s (bands at 41 k-points) to 11 s (bands at 38 k-points) on 4 vCPUs (AMD EPYC), summing to 29 s.", "r²SCAN+SOC single point with band energies, 5 runs (10 atoms, 81 k-points): from 6 s (bands at 9 k-points) to 20 s (bands at 163 k-points) on 16 vCPUs (AMD EPYC), summing to 60 s.", "Gaussian-process model of a hybrid's correction to the bands, 3 runs: 1 s each on 4 vCPUs (Intel Xeon), summing to 3 s.", "HSE06+SOC single point with band energies, 2 runs (10 atoms, 49 k-points, light settings): 52 s (bands at 16 k-points) and 67 s (bands at 20 k-points) on 16 vCPUs.", "BoltzTraP2, band interpolation and Boltzmann transport (10 atoms, 3 bands, 333 irreducible k-points): 5 s on 4 vCPUs (Intel Xeon).", "BoltzTraP2, band interpolation and search for valleys (10 atoms, 3 bands, 333 irreducible k-points): 4 s on 4 vCPUs (Intel Xeon).", "Together these used 52 vCPU-minutes."]}}